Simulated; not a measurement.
{"step": "CH3CNCH3* + O* → CH3NCCH2* + OH*", "face": "Ru(10-11)", "about": "Part of a network of reactions for the thermal atomic layer deposition of Ru on itself. The slab was cut from the crystal at rev-vdW-DF2's lattice (a = 2.711, c = 4.276 Å), and is 6.5 Å thick, with its lowest 50% of atoms held. In rev-vdW-DF2 its surface energy is 10% above that of the lowest face that was tried, (0001). In rev-vdW-DF2's tests of this slab with Cl, CO and an adatom, a finer k-mesh than the energies' moved an energy of adsorption by up to 0.02 eV (1.0%), a wider cell (where the site was the same) by 0.008 eV (0.4%), and more held layers by 0.09 eV (4.8%), where the percentages are of those energies' mean size.", "method": "Plane-wave PAW DFT in our DFT code. rev-vdW-DF2 made the structures and vibrations, from starts that learned potentials proposed, and r²SCAN+rVV10, optB88-vdW and RPBE are single points on those structures. optB88-vdW is close kin to rev-vdW-DF2, so their agreement shows little, and RPBE has no dispersion, so it binds large fragments too weakly. A star marks what is adsorbed. Each fragment is alone in its cell on a clean face, where a film that grows is crowded and rough. Energies are electronic, with no zero-point energy unless they say so. The slab is Ru56, with its lowest 28 atoms held, in a cell of 0.93 nm² by 22.5 Å, with a dipole correction. Its k-mesh is 2×2 shifted for structures and 3×3 for energies, which are extrapolated from a Gaussian smearing of 0.2 eV. Each energy had a search for lower electronic states. rev-vdW-DF2's also tested for a magnet, and the other methods have spin only where it found one. Wavenumbers are with the slab held still, so by the reduced mass the stretch of a bond to one of its atoms is too low, by up to about half where that atom is much the lighter. Reactants and products are each at their lowest found, and apart, from runs that aren't among those timed here. Atoms count as bonded within 1.22 times the sum of their covalent radii plus 0.1 Å, and hollows of different stacking aren't told apart.", "search": "The learned potential PET-MAD began 18 scans and 40 guesses with the bonds half made, and refined the lowest, which it also tried at 24 other places. Another learned potential climbed from 32 copies of the lowest tops. DFT tried 4 of the lowest paths, and a lower one may exist. Moves between sites and conformers are taken to be faster than the step. One calculator jumped between all these structures, which is the likely cause of any warning on its trajectory's energy.", "known_errors": ["Against 15 barriers of small molecules on Ru, Rh, Ir and NiAl, derived from measurements (three are those of functionals that match molecular beams, one of them RPBE), the mean absolute error was 0.41 eV (46% of the mean size) in rev-vdW-DF2, 0.50 (55%) in r²SCAN+rVV10, 0.35 (39%) in optB88-vdW and 0.16 (18%) in RPBE. On average rev-vdW-DF2 put the 7 from the gas 0.56 eV (77%) too low, the 5 splittings on the surface 0.29 eV (31%) too low and the 3 recombinations 0.28 eV (22%) too high. In rev-vdW-DF2, 29 differences between them of over 0.2 eV (0.87 on average) were 58% off, and 86% had the right sign. So rev-vdW-DF2 missed our pass mark (0.2 eV and 25%, with differences under 50% off and 85% right in sign). RPBE met it. Trends between faces are barely tested. No measured case had a halogen, a precursor or a large ligand, or was on Mo or a silicide.", "A random 162 steps were searched again on PET-MAD alone, about three times as hard and from another seed. In rev-vdW-DF2 its top was over 0.1 eV lower (about 14% of a typical barrier) in 24, and that much higher in 11. Only 10 of the lower ones were converged saddles that lead to the products, and those were at most 0.5 eV lower.", "As a test of the program alone, VASP made r²SCAN+rVV10 single points on the same structures for 1099 steps of smaller fragments without spin. Its barriers differed from our DFT code's by a mean 0.004 eV (0.6% of their mean size), and by at most 0.03."], "outcome": "The top is a saddle that was converged on DFT's forces, with a negative curvature along its mode. DFT relaxations from its two sides gave the structures before and after it. Those could stop at 0.05 eV/Å, so either may be a shelf and no true minimum.", "top_above_the_reactants_eV": {"rev-vdW-DF2": 1.18, "r²SCAN+rVV10": 1.19, "optB88-vdW": 1.22, "RPBE": 1.34, "range": "0.16 eV, 13% of their mean size (0.04 eV without RPBE)"}, "reaction_energy_eV": {"rev-vdW-DF2": 0.3, "r²SCAN+rVV10": 0.2, "optB88-vdW": 0.35, "RPBE": 0.47, "range": "0.27 eV, 82% of their mean size (0.15 eV without RPBE)", "signs": "agree"}, "rates": {"about": "By transition-state theory, at kT/h over the highest in free energy of the top and the two sides, with no tunnelling, diffusion or count of equivalent paths. Where two fragments meet, a constant is per site, and is to be multiplied by both coverages. The adsorbate's atoms vibrate harmonically on a rigid slab, with imaginary modes and those under 50 cm⁻¹ raised to that, which understates the entropy of what is loosely bound.", "°C": [200, 300, 400], "forward": {"rev-vdW-DF2_zero_point_change_to_the_top_eV": -0.14, "rev-vdW-DF2_prefactor_over_the_top_at_300_°C_per_s": "2.8e+12", "log10_rate_constant_per_s": {"rev-vdW-DF2": [1.4, 3.4, 4.7], "r²SCAN+rVV10": [1.3, 3.3, 4.7], "optB88-vdW": [0.9, 3.0, 4.4], "RPBE": [-0.3, 1.9, 3.5], "range": [1.7, 1.5, 1.2], "range_without_RPBE": [0.5, 0.4, 0.3]}}, "backward": {"rev-vdW-DF2_zero_point_change_to_the_top_eV": -0.12, "rev-vdW-DF2_prefactor_over_the_top_at_300_°C_per_s": "3.4e+12", "log10_rate_constant_per_s": {"rev-vdW-DF2": [4.5, 5.9, 6.9], "r²SCAN+rVV10": [3.3, 4.9, 6.1], "optB88-vdW": [4.5, 5.9, 6.9], "RPBE": [4.5, 5.9, 6.9], "range": [1.2, 1.0, 0.8], "range_without_RPBE": [1.2, 1.0, 0.8]}}}, "in_rev-vdW-DF2": {"apart": {"CH3CNCH3*": "C to 2 Ru; N to 2 Ru", "O*": "O to 3 Ru", "CH3NCCH2*": "C to 1 Ru; C to 2 Ru; N to 2 Ru", "OH*": "O to 3 Ru"}, "along_the_path": {"before": {"eV_against_the_top_on_the_structures_mesh": -1.18, "parting_C1–H4_Å": 1.1, "forming_H4–O11_Å": 2.55, "bonded": "C to 2 Ru; N to 2 Ru; O to 3 Ru"}, "top": {"eV_against_the_top_on_the_structures_mesh": 0.0, "parting_C1–H4_Å": 1.53, "forming_H4–O11_Å": 1.16, "bonded": "C to 2 Ru; N to 2 Ru; O to 3 Ru"}, "after": {"eV_against_the_top_on_the_structures_mesh": -0.52, "parting_C1–H4_Å": 3.23, "forming_H4–O11_Å": 0.97, "bonded": "C to 1 Ru; C to 2 Ru; N to 2 Ru; O to 3 Ru"}}, "at_the_top": {"bonds_to_the_slab_Å": {"C5–Ru(s)": [2.14, 2.24], "N6–Ru(s)": [2.09, 2.1], "O11–Ru(s)": [2.1, 2.11, 2.12]}, "own_bonds_Å": {"C1–C5": 1.42, "C5–N6": 1.41, "N6–C7": 1.47, "H4–O11": 1.16}, "bader_charge_e": -1.19, "bader_charges_e": {"C1": -0.18, "C5": 0.1, "N6": -1.03, "C7": 0.31, "O11": -0.99}, "work_function_eV": {"clean": 5.2, "with_it": 4.52}, "d_band_centre_of_the_bonded_atoms_when_clean_eV": -1.38, "largest_move_of_a_slab_atom_Å": 0.09, "wavenumbers_cm-1": "1235i 137 143 195 243 259 278 292 337 375 401 471 563 614 649 849 869 1008 1073 1114 1126 1146 1235 1304 1382 1416 1426 1432 2915 2979 3009 3033 3094", "structure_Å": "C1 0.00 0.00 2.61; H2 -0.22 -1.07 2.60; H3 -0.07 0.48 3.59; H4 1.47 -0.07 2.17; C5 -0.32 0.74 1.44; N6 -0.28 2.14 1.43; C7 -0.13 2.87 2.70; H8 -0.13 3.94 2.49; H9 -0.96 2.62 3.38; H10 0.83 2.59 3.18; O11 2.31 -0.08 1.38; Ru(s) 0.93 -0.06 -0.24; Ru(s) -1.75 -0.09 0.07; Ru(s) 0.88 2.66 -0.25; Ru(s) -1.79 2.66 0.08; Ru(s) 3.19 1.30 0.05; Ru(s) 3.13 -1.46 0.03"}}, "run_times": ["a search for a fragment's poses with the learned potential PET-MAD (66 atoms): 387 s on 16 vCPUs (Intel Xeon).", "a search for a step's saddles with the learned potential PET-MAD (67 atoms): 798 s on 16 vCPUs (AMD EPYC).", "rev-vdW-DF2 search for a saddle and its ends in our DFT code, with the learned potential PET-MAD choosing the steps, 2 runs (67 atoms): 521 to 636 s each on 16 vCPUs (AMD EPYC, Intel Xeon).", "rev-vdW-DF2 relaxation of a slab in our DFT code (56 atoms): 27 s on 16 vCPUs (AMD EPYC).", "rev-vdW-DF2 single point on a slab in our DFT code, with a search for lower electronic states, 3 runs (56 to 67 atoms): 19 to 292 s each on 16 vCPUs (AMD EPYC).", "r²SCAN+rVV10 single point on a slab in our DFT code, with a search for lower electronic states, 2 runs (56 to 67 atoms): 134 to 203 s each on 16 vCPUs (AMD EPYC, Intel Xeon).", "optB88-vdW single point on a slab in our DFT code, with a search for lower electronic states, 2 runs (56 to 67 atoms): 45 to 66 s each on 16 vCPUs (AMD EPYC).", "RPBE single point on a slab in our DFT code, with a search for lower electronic states, 2 runs (56 to 67 atoms): 65 to 91 s each on 16 vCPUs (Intel Xeon).", "searches for saddles and their ends with a learned potential, and not DFT (67 atoms): 24 s on one shared H100.", "rev-vdW-DF2 force constants of an adsorbate by finite differences in our DFT code, 2 runs (67 atoms): 371 to 960 s each on 16 vCPUs (AMD EPYC, Intel Xeon)."]}